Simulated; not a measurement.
{"formula": "ScPd2In", "space_group": "Fm-3m", "property": "Raman spectrum", "method": {"name": "harmonic modes at Γ, from force constants by perturbation theory in r²SCAN", "program": "The DFT code, with our own scripts for the modes and their symmetries", "known_error": "In our tests on 8 metals, half of 23 measured Raman lines were met within 2.1%, but three were 13 to 15% off."}, "notes": ["The lines' areas aren't calculated.", "The k-points can move a metal's low modes far: in our tests a denser mesh raised one by half in one metal, and made a large imaginary one real in another."], "caution": "Some of these results are doubtful; see the notes after them.", "values": {"lines_allowed_by_symmetry": 1, "strongest_line_cm-1": 93, "strongest_line_percent_of_area": null, "strongest_line_efficiency_1e-9_per_cm_per_sr": null, "total_efficiency_1e-9_per_cm_per_sr": null, "lines": [{"frequency_cm-1": 93, "symmetry": "T2g", "kinetic_energy_and_motion": "Pd 100%"}], "optical_modes_by_where_symmetry_allows_them": {"Raman": "T2g", "infrared": "2T1u"}}, "structure": {"cell": {"a": 6.531}, "sites": [["Sc", "4a", 0, 0, 0], ["Pd", "8c", 0.25, 0.25, 0.25], ["In", "4b", 0.5, 0.5, 0.5]], "relaxed_in": "r²SCAN", "starting_structure": "a calculated one from the Materials Project"}, "ground_state": {"method": "r²SCAN", "program": "dft", "energy_above_hull_meV_per_atom": 0, "magnetic_order": "none"}, "notes_on_the_results": {"notes": ["In r²SCAN the crystal has no gap, so any laser would be in resonance.", "A separate calculation of its harmonic spectrum, by frozen waves, found no imaginary mode at its own wavevectors."]}, "run_times": {"this_property": ["r²SCAN DFPT Γ-point phonons with their ground state (4 atoms, 14×14×14 k-mesh): 2.0 min on 16 vCPUs (AMD EPYC)."]}}